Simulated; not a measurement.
{"formula": "Ac2UAs2N2", "space_group": "C2/m", "property": "orbital make-up of the electronic states", "method": {"name": "r²SCAN, with Löwdin's projections of the states", "program": "our DFT code", "known_error": "In our tests on 61 crystals, our DFT code and VASP agreed within 0.05 eV on a centre and 1 point on a share nine times in ten, but another choice of orbitals often changes a share by 10 to 60% of itself, and typically moves a centre by 0.1 eV, or by 0.3 for an early metal's d and 0.7 for a metal's p."}, "notes": ["Our DFT code projects the states on free atoms' orbitals, made orthogonal by Löwdin's method, and our own script averages over energy, so counts and shares are approximate.", "A shell's centre is the mean energy of the middle 80% of its filled states, over all its element's atoms, and its marks are the means around their 10% and 90% points. Its count includes its share of the bonds, so a formally empty shell has one too.", "What a shell has below the lowest energy that is counted, as in the 2s bands of N, O and F, is left out, so its count can be short.", "Energies are from the valence-band top, and states are counted down to −12 eV, or −17 for As 4s. A shell may have gaps between its marks, so its centre is a mean and needn't be a level. Weight in a distant band can pull a mark far out, and the centre too.", "In reality the 5f states of U are much changed by spin–orbit coupling and by correlation, which are left out, so their figures are only a rough guide.", "The shares of the highest filled and the lowest empty state are means over any states that are degenerate with them. Those within 0.3 eV can differ, since a flatter band nearby can outweigh that state.", "The rest of the states lies in shells that aren't named, such as most elements' outer s, or in no orbital, as between the atoms. Most metals' empty p shells aren't projected on, so their neighbours' counts and shares take in part of that weight.", "The d shells of Ac and U are wide enough to take in part of the neighbours' states, so their weight in the filled states can be too high.", "The f shell of Ac is empty in the free atom, so its count is mixed in from other states, and its weight in the filled states depends much on the projection.", "The remaining notes are on the crystal's structure and ground state.", "In our tests against measurement, r²SCAN bound U₂N₃ too strongly, by 0.12 to 0.15 eV per atom, though it had UN's formation energy right."], "structure": {"cell": {"a": 12.183, "b": 4.202, "c": 7.384, "beta": 120.47}, "sites": [["Ac", "4i", 0.1883, 0, 0.7208], ["U", "2a", 0, 0, 0], ["As", "4i", 0.4465, 0, 0.6911], ["N", "4i", 0.1752, 0, 0.0753]], "relaxed_in": "r²SCAN", "starting_structure": "a calculated one from the Alexandria database"}, "values": {"filled_shells": {"Ac 6d": {"electrons_per_atom": 1.6, "centre_eV": -2.77, "lower_mark_eV": -8.8, "upper_mark_eV": -0.6}, "Ac 5f": {"electrons_per_atom": 0.4, "centre_eV": -2.71, "lower_mark_eV": -9.5, "upper_mark_eV": -0.5}, "U 6d": {"electrons_per_atom": 2.4, "centre_eV": -3.12, "lower_mark_eV": -7.4, "upper_mark_eV": -1.2}, "U 5f": {"electrons_per_atom": 2.8, "centre_eV": -1.73, "lower_mark_eV": -3.3, "upper_mark_eV": -0.5}, "As 4s": {"electrons_per_atom": 1.5, "centre_eV": -9.37, "lower_mark_eV": -9.8, "upper_mark_eV": -8.7}, "As 4p": {"electrons_per_atom": 3.6, "centre_eV": -1.3, "lower_mark_eV": -2.7, "upper_mark_eV": -0.4}, "N 2p": {"electrons_per_atom": 3.6, "centre_eV": -3.04, "lower_mark_eV": -3.9, "upper_mark_eV": -1.5}}, "shares_within_0.3_eV_of_the_valence_band_top_percent": {"As 4p": 57, "U 5f": 14, "Ac 6d": 11, "N 2p": 6, "Ac 5f": 5, "U 6d": 3, "As 4s": 1, "the rest": 3}, "shares_within_0.3_eV_of_the_conduction_band_bottom_percent": {"U 5f": 91, "Ac 6d": 5, "U 6d": 2, "As 4p": 1, "Ac 5f": 1, "the rest": 1}, "shares_of_the_highest_filled_state_percent": {"As 4p": 63, "U 5f": 10, "Ac 5f": 7, "N 2p": 6, "Ac 6d": 5, "U 6d": 3, "As 4s": 1, "the rest": 4}, "shares_of_the_lowest_empty_state_percent": {"U 5f": 69, "Ac 6d": 28, "N 2p": 1, "As 4p": 1, "the rest": 1}}, "ground_state": {"method": "r²SCAN", "program": "our DFT code", "energy_above_hull_meV_per_atom": 12, "magnetic_order": "none"}, "notes_on_the_results": {"notes": ["The remaining notes are on the crystal's structure and ground state.", "At its size, the gap in r²SCAN is typically 20 to 40% too narrow, by our tests, and can be under half the real one."]}, "run_times": {"this_property": ["Our DFT code, r²SCAN single point with density of states (7 atoms, 8×8×8 k-mesh, 15×15×15 k-mesh for the density of states): 39 s on 16 vCPUs (AMD EPYC)."]}}